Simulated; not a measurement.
{"material": "amorphous SiO₂/largely crystalline HfO₂ with an oxide layer of 75% Sc and 25% Sm", "family": "dipole layers between amorphous silica and largely crystalline hafnia", "design": {"dopant": "Sm", "codopant": "Sc", "share": 75}, "added_cations_1e14_per_cm2": {"Sc": 5.44, "Sm": 1.81}, "method": "Learned potentials made this structure. NEP89 quenched the two films, and PET-MAD relaxed them, and then, with every mass set to 25 u, melted the middle of the stack at 5000 K, held it at 3200 K for 4.5 ps, cooled it to 1400 K in 9 ps and then to 100 K, and relaxed it. r²SCAN in our DFT code at 500 eV (PAW, Γ point, dipole correction) then relaxed it for up to 12 steps, towards 0.12 eV/Å. Atoms tagged 0 stayed where the potentials put them, and those tagged 2 moved as one body. The undoped stacks' and crystalline oxides' values were calculated beforehand in our DFT code, with the same PAW files. A threshold shift is the vacuum step of a blank, which is the same stack with a layer of HfO₂, less this stack's. The learned potential is poor for open 4f shells, so it melted Y in place of Sm, and only the DFT relaxation tells the two apart. There Sm is trivalent, with its 4f electrons held in the core, so their levels are left out of the gap.", "check_against_measurements": "This method missed its check: for six elements, differences between mean shifts were 0.32 V off, where 0.25 was allowed and predicting no change gives 0.44. That supports a large change's direction, and not its size. The other quantities are unchecked. Measured with Sc alone, in other stacks: −0.05 V for a whole film of its oxide, with fixed charge taken out (Adachi et al., ECS Transactions 11(4), 157, 2007). No measured shift was compared for Sm.", "limits": "There is no silicon channel, gate metal or fixed charge, and the layer was put at the interface by hand. The potentials have no explicit long-range electrostatics. PET-MAD's energies favour large dipoles more than r²SCAN's do, so it probably exaggerates differences between layers. The slab's free faces can set its gap. The melt's height is fixed by an assumed volume for each oxide, which the added thickness mostly repeats.", "note": "This is one small glass. Its step scatters from glass to glass by 0.6 to 1.2 V, depending on the layer, so only the mean of many is a prediction. A state's shares are as our DFT code divides it among the atoms, and another division would give other shares.", "caution": "Some of these results are doubtful; see the notes after them.", "zero_of_the_shifts": "The blank only adds HfO₂ to HfO₂, which should shift nothing, yet its vacuum step lies 0.26 ± 0.05 V from that of the stack with no layer, for an unknown cause. So the zero of these shifts is unsure by about that much, and those from the blank were mostly more negative than the measured ones. This layer's mean shift is negative from the blank and positive from the stack with no layer, so the calculation doesn't show which way it moves a threshold.", "threshold_shift_of_all_cells_V": {"mean": -0.193, "standard_error": 0.064, "cells": 128, "mean_from_the_stack_with_no_layer": 0.072}, "r2SCAN": {"vacuum_step_hafnia_less_silica_eV": -1.987, "slab_gap_eV": 3.958, "highest_filled_state_shares": {"O": 0.95, "Si": 0.03, "Hf": 0.0, "Sc": 0.0, "Sm": 0.02}, "lowest_empty_state_shares": {"O": 0.32, "Si": 0.02, "Hf": 0.08, "Sc": 0.58, "Sm": 0.0}, "threshold_shift_V": 0.158, "largest_force_left_eV_per_angstrom": 0.306, "dopants": {"Sc": {"effective_coordination_number": 4.34, "oxygen_bond_angstrom": 2.041, "share_of_its_oxygens_on_Si": 0.52, "share_of_its_oxygens_on_Hf": 0.43}, "Sm": {"effective_coordination_number": 5.23, "oxygen_bond_angstrom": 2.319, "share_of_its_oxygens_on_Si": 0.33, "share_of_its_oxygens_on_Hf": 0.58}}, "Si_O_Si_bridges": 41, "oxygens_on_one_Si": 14, "O_O_bonds": 0}, "structure_from_the_learned_potentials": {"cell_angstrom": [10.5, 10.5, 29.0], "elements": "O O Si O O Si O O O O Si Si O Si O O Si Si Si O Si O O O Si Si O O O O Si Si O O O O Si O O O O O Si O Si Si O Si O O O O Si O O O O O O O O Si O Si Si Si O O Si O O O O O Hf O O O O O O Hf Hf Hf Hf O Hf Hf O O O O O O O Hf O Hf O O O O O O Hf O Hf Hf O O Hf O Hf O O O O O Hf Hf Hf O O Hf O O O Hf O O O Hf Hf O O Hf O O O O Hf Hf O O Sc Sm O Sc O O Sc O O Sc O O Sc O O Sm Sc O O O", "tags": "10011100110111100111001010010100011010000001010000110001011001111111010121122121211112211111222221211221122211222122111111112222111221221211222211111111111111111111", "positions_angstrom": [[10.072, 5.125, 10.985], [4.109, 6.675, 7.43], [1.584, 4.051, 7.953], [10.482, 1.84, 13.084], [8.832, 5.565, 13.144], [1.088, 5.468, 10.544], [2.352, 7.379, 5.676], [8.678, 5.124, 7.57], [4.825, 1.815, 10.335], [8.165, 3.702, 9.497], [1.629, 8.667, 6.397], [8.948, 6.098, 11.656], [3.916, 9.448, 19.962], [1.326, 8.292, 9.588], [9.171, 10.466, 11.768], [1.655, 8.47, 8.023], [7.398, 9.168, 8.486], [0.582, 10.04, 15.322], [9.528, 0.448, 13.23], [5.556, 2.619, 13.054], [3.836, 0.393, 6.255], [2.869, 3.189, 7.485], [3.083, 10.383, 12.396], [0.127, 3.354, 7.789], [3.7, 9.172, 11.498], [7.943, 5.652, 6.206], [7.91, 9.407, 5.386], [0.076, 9.27, 9.953], [6.96, 10.434, 7.566], [2.456, 8.425, 10.716], [5.672, 6.67, 7.849], [6.789, 10.482, 5.945], [5.194, 10.15, 5.705], [2.36, 1.031, 9.851], [4.363, 3.229, 15.449], [5.534, 3.272, 6.611], [9.225, 9.145, 10.823], [0.074, 8.82, 5.909], [6.182, 8.06, 8.545], [6.534, 6.389, 6.518], [7.602, 4.289, 5.334], [2.514, 9.981, 6.003], [3.943, 3.288, 6.255], [4.46, 9.83, 10.178], [9.007, 8.393, 6.112], [5.477, 3.683, 14.324], [3.984, 0.674, 7.86], [2.973, 6.073, 6.424], [8.116, 2.613, 7.236], [3.692, 1.853, 5.501], [1.968, 5.689, 11.867], [1.687, 4.292, 9.577], [9.042, 3.619, 8.084], [3.614, 4.779, 5.601], [7.008, 1.477, 5.3], [4.585, 8.157, 12.407], [8.846, 6.849, 5.559], [0.874, 6.76, 9.63], [3.392, 3.284, 11.959], [8.65, 8.45, 7.71], [5.913, 5.393, 8.818], [3.899, 0.709, 9.496], [8.375, 0.775, 14.26], [0.335, 2.516, 14.588], [4.944, 2.894, 11.546], [6.932, 4.739, 9.934], [7.605, 5.959, 10.754], [4.566, 8.131, 15.534], [7.038, 2.917, 6.07], [7.886, 9.44, 9.968], [1.665, 5.462, 7.175], [5.915, 4.022, 10.948], [0.444, 5.986, 23.693], [3.878, 4.301, 17.974], [2.55, 4.236, 19.577], [8.085, 7.728, 21.684], [5.364, 0.732, 21.879], [1.202, 7.718, 17.879], [8.129, 2.476, 23.639], [1.253, 4.089, 17.739], [0.439, 2.486, 23.698], [8.133, 7.82, 16.299], [2.587, 7.732, 19.565], [10.351, 5.957, 18.198], [5.28, 5.939, 18.445], [0.437, 9.489, 23.7], [6.837, 4.227, 23.266], [7.747, 7.777, 19.637], [9.209, 9.575, 20.02], [1.924, 9.309, 15.683], [1.711, 3.349, 14.363], [1.448, 2.533, 19.841], [8.085, 4.225, 21.681], [8.129, 9.473, 23.645], [5.364, 4.232, 21.876], [1.587, 7.738, 23.27], [0.114, 0.734, 21.882], [2.702, 0.653, 19.538], [2.834, 7.743, 21.684], [3.991, 2.52, 19.974], [9.688, 3.319, 15.32], [8.084, 0.724, 21.686], [5.364, 7.735, 21.878], [9.152, 0.842, 18.006], [5.24, 2.528, 18.3], [0.112, 7.737, 21.884], [4.249, 2.483, 22.165], [6.835, 7.728, 23.269], [9.477, 6.202, 16.322], [6.406, 4.282, 18.061], [1.585, 0.737, 23.274], [8.134, 5.972, 23.639], [9.5, 2.482, 22.168], [6.65, 2.462, 19.821], [5.688, 2.48, 23.693], [2.88, 9.488, 23.644], [6.707, 9.512, 19.371], [9.216, 2.438, 20.039], [7.824, 4.227, 19.594], [0.014, 9.502, 18.395], [0.024, 2.466, 18.44], [6.61, 1.171, 17.628], [1.435, 9.41, 19.821], [7.772, 0.759, 19.54], [2.835, 4.235, 21.68], [2.885, 5.987, 23.634], [2.882, 2.49, 23.642], [9.502, 5.981, 22.167], [3.891, 7.52, 17.976], [1.159, 0.719, 18.131], [6.649, 6.025, 19.922], [9.498, 9.484, 22.171], [6.834, 0.727, 23.271], [6.654, 7.366, 17.745], [5.691, 5.981, 23.69], [4.252, 5.984, 22.162], [9.16, 7.831, 18.21], [0.114, 4.232, 21.882], [3.973, 5.951, 20.035], [9.817, 9.491, 16.267], [1.59, 4.235, 23.268], [4.248, 9.484, 22.169], [5.687, 9.48, 23.697], [2.835, 0.741, 21.687], [8.059, 0.718, 16.185], [2.01, 1.539, 11.819], [9.233, 7.728, 11.606], [2.856, 4.817, 13.276], [7.195, 6.88, 14.889], [7.081, 9.542, 16.206], [2.774, 7.618, 16.157], [1.425, 5.922, 19.639], [4.877, 5.152, 13.717], [8.493, 4.959, 14.92], [9.253, 4.149, 18.176], [9.194, 5.987, 19.955], [5.362, 7.221, 13.98], [4.01, 0.854, 17.98], [6.891, 3.837, 15.034], [5.302, 9.47, 17.544], [2.706, 4.058, 16.171], [0.086, 9.831, 13.792], [2.619, 5.788, 15.291], [0.636, 1.187, 15.523]]}, "structure_after_r2SCAN": {"cell_angstrom": [10.5, 10.5, 29.0], "elements": "O O Si O O Si O O O O Si Si O Si O O Si Si Si O Si O O O Si Si O O O O Si Si O O O O Si O O O O O Si O Si Si O Si O O O O Si O O O O O O O O Si O Si Si Si O O Si O O O O O Hf O O O O O O Hf Hf Hf Hf O Hf Hf O O O O O O O Hf O Hf O O O O O O Hf O Hf Hf O O Hf O Hf O O O O O Hf Hf Hf O O Hf O O O Hf O O O Hf Hf O O Hf O O O O Hf Hf O O Sc Sm O Sc O O Sc O O Sc O O Sc O O Sm Sc O O O", "tags": "10011100110111100111001010010100011010000001010000110001011001111111010121122121211112211111222221211221122211222122111111112222111221221211222211111111111111111111", "positions_angstrom": [[10.089, 5.204, 11.131], [4.109, 6.675, 7.43], [1.584, 4.051, 7.953], [10.379, 2.303, 12.846], [8.701, 5.627, 13.175], [1.031, 5.53, 10.482], [2.352, 7.379, 5.676], [8.678, 5.124, 7.57], [4.851, 1.727, 10.395], [8.196, 3.726, 9.51], [1.629, 8.667, 6.397], [8.916, 6.188, 11.691], [3.701, 10.043, 19.598], [1.255, 8.286, 9.551], [9.17, 10.678, 11.554], [1.655, 8.47, 8.023], [7.398, 9.168, 8.486], [0.719, 10.457, 14.988], [9.542, 0.838, 12.942], [5.525, 2.581, 13.096], [3.836, 0.393, 6.255], [2.869, 3.189, 7.485], [3.251, 10.213, 12.378], [0.127, 3.354, 7.789], [3.732, 9.042, 11.371], [7.943, 5.652, 6.206], [7.91, 9.407, 5.386], [0.044, 9.295, 9.935], [6.96, 10.434, 7.566], [2.414, 8.392, 10.644], [5.672, 6.67, 7.849], [6.789, 10.482, 5.945], [5.194, 10.15, 5.705], [2.399, 0.981, 9.883], [4.399, 3.373, 15.554], [5.534, 3.272, 6.611], [9.202, 9.224, 10.811], [0.074, 8.82, 5.909], [6.182, 8.06, 8.545], [6.534, 6.389, 6.518], [7.602, 4.289, 5.334], [2.514, 9.981, 6.003], [3.943, 3.288, 6.255], [4.48, 9.738, 10.076], [9.007, 8.393, 6.112], [5.49, 3.672, 14.339], [3.984, 0.674, 7.86], [2.973, 6.073, 6.424], [8.116, 2.613, 7.236], [3.692, 1.853, 5.501], [2.051, 5.874, 11.667], [1.635, 4.323, 9.571], [9.042, 3.619, 8.084], [3.614, 4.779, 5.601], [7.008, 1.477, 5.3], [4.581, 7.914, 12.17], [8.846, 6.849, 5.559], [0.688, 6.785, 9.552], [3.444, 3.322, 11.918], [8.65, 8.45, 7.71], [5.913, 5.393, 8.818], [3.928, 0.656, 9.489], [8.382, 1.074, 13.957], [0.302, 2.893, 14.358], [4.982, 2.867, 11.545], [6.954, 4.756, 9.93], [7.613, 5.993, 10.747], [4.581, 8.394, 15.237], [7.038, 2.917, 6.07], [7.838, 9.421, 9.984], [1.665, 5.462, 7.175], [5.976, 3.973, 10.952], [0.22, 6.579, 23.298], [3.683, 4.93, 17.626], [2.349, 4.818, 19.216], [7.86, 8.32, 21.289], [5.14, 1.325, 21.484], [1.064, 8.242, 17.515], [7.904, 3.068, 23.244], [1.074, 4.729, 17.344], [0.214, 3.079, 23.303], [8.051, 8.384, 15.939], [2.412, 8.322, 19.185], [10.22, 6.553, 17.866], [5.116, 6.546, 18.083], [0.213, 10.082, 23.305], [6.612, 4.819, 22.871], [7.562, 8.374, 19.242], [9.007, 10.175, 19.604], [2.097, 9.776, 15.335], [1.608, 3.842, 14.148], [1.212, 3.144, 19.397], [7.86, 4.817, 21.286], [7.904, 10.065, 23.25], [5.139, 4.824, 21.481], [1.362, 8.33, 22.876], [-0.11, 1.327, 21.487], [2.466, 1.255, 19.152], [2.61, 8.336, 21.289], [3.771, 3.129, 19.58], [9.662, 3.486, 15.335], [7.86, 1.316, 21.291], [5.139, 8.328, 21.483], [8.911, 1.448, 17.511], [4.99, 3.102, 17.842], [-0.113, 8.329, 21.489], [4.024, 3.075, 21.77], [6.61, 8.32, 22.874], [9.471, 6.743, 15.955], [6.216, 4.893, 17.634], [1.36, 1.329, 22.879], [7.909, 6.564, 23.244], [9.275, 3.074, 21.773], [6.452, 3.057, 19.38], [5.463, 3.073, 23.298], [2.656, 10.081, 23.249], [6.511, 10.098, 19.01], [9.012, 3.021, 19.606], [7.603, 4.807, 19.189], [-0.163, 10.075, 17.983], [-0.217, 3.066, 17.97], [6.346, 1.692, 17.267], [1.234, 9.987, 19.414], [7.563, 1.344, 19.107], [2.611, 4.828, 21.285], [2.661, 6.58, 23.239], [2.658, 3.083, 23.247], [9.277, 6.574, 21.772], [3.734, 8.091, 17.626], [0.921, 1.312, 17.753], [6.457, 6.606, 19.557], [9.273, 10.076, 21.776], [6.609, 1.32, 22.876], [6.523, 7.956, 17.388], [5.467, 6.573, 23.295], [4.028, 6.576, 21.767], [8.998, 8.4, 17.815], [-0.111, 4.824, 21.487], [3.787, 6.545, 19.663], [9.978, 9.87, 15.878], [1.365, 4.827, 22.874], [4.023, 10.077, 21.774], [5.462, 10.073, 23.302], [2.61, 1.334, 21.292], [7.758, 1.638, 15.73], [2.073, 1.417, 11.917], [9.187, 7.835, 11.684], [2.968, 5.007, 13.017], [7.123, 7.093, 14.786], [7.132, 10.152, 15.851], [2.739, 8.008, 15.796], [1.236, 6.502, 19.329], [5.022, 5.123, 13.695], [8.386, 5.253, 15.004], [9.01, 4.758, 17.731], [8.999, 6.571, 19.572], [5.327, 7.244, 13.858], [3.747, 1.459, 17.615], [6.953, 3.636, 15.045], [5.157, 10.051, 17.075], [2.587, 4.513, 15.925], [0.289, 10.34, 13.41], [2.77, 6.158, 14.927], [0.903, 1.582, 15.131]]}, "notes_on_the_results": {"known_limit": "Where our DFT code holds a lanthanide's 4f shell in the core, it uses pslibrary's PAW files with an added f projector. That projector was set by agreement with VASP, so a repeat in VASP isn't wholly independent. "}, "run_times": ["melt and quench of 2 cells with the learned potential PET-MAD, 64 runs (164 atoms): 2,531 to 5,647 s each on 4 vCPUs (AMD EPYC, Intel Xeon).", "r²SCAN relaxation in our DFT code, 128 runs (164 atoms): 131 to 772 s each on 16 vCPUs (AMD EPYC, Intel Xeon).", "HSE06 single point in our DFT code, 4 runs (164 atoms): 539 to 1,003 s each on 16 vCPUs (AMD EPYC, Intel Xeon)."]}